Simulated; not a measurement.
{"formula": "Ta2FePtSn2", "space_group": "I-42d", "property": "Bader charges", "method": {"name": "r²SCAN, with Bader's analysis of the density", "program": "our DFT code", "known_error": "In our tests on over 100 crystals, our DFT code's and VASP's mean charges of an element differed by 0.01 e in the median, and by about 0.3 e at most, in perchlorates, where our DFT code's match a calculation with all the electrons."}, "notes": ["A Bader charge is not an oxidation state: in a salt it's usually smaller, and in an alloy it also counts how the atoms share the space.", "Our own script averages the atoms' charges, and gives any maximum of the density on a bond between two like atoms of a non-metal or metalloid to those atoms.", "The values leave out spin–orbit coupling.", "The remaining notes are on the crystal's structure and ground state.", "r²SCAN puts the magnetic metals Cr, Fe and Co too low in energy beside many of their compounds, so one that has been made can seem unstable, most of all where that element is among its competing phases.", "In an intermetallic compound, boride, carbide or silicide of a transition metal, the gap in r²SCAN can be too wide as well as too narrow."], "caution": "The crystal's structure or ground state is in some doubt; see the notes after the results.", "structure": {"cell": {"a": 6.107, "c": 12.094}, "sites": [["Ta", "8d", 0.2348, 0.25, 0.125], ["Fe", "4a", 0, 0, 0], ["Pt", "4b", 0, 0, 0.5], ["Sn", "8d", 0.7638, 0.25, 0.125]], "relaxed_in": "r²SCAN", "starting_structure": "a calculated one from the Open Quantum Materials Database"}, "values": {"mean_charges_e": {"Ta": 1.27, "Fe": -0.93, "Pt": -1.87, "Sn": 0.13}, "mean_basin_volumes_Å3": {"Ta": 16.1, "Fe": 15.6, "Pt": 24.2, "Sn": 20.4}}, "ground_state": {"method": "r²SCAN", "program": "our DFT code", "energy_above_hull_meV_per_atom": 9, "magnetic_order": "none"}, "notes_on_the_results": {"notes": ["The remaining notes are on the crystal's structure and ground state.", "The crystal lies 9 meV per atom above another structure of this formula, one from our own calculations in space group R3m."]}, "run_times": {"this_property": ["Our DFT code, r²SCAN single point with Bader charges (12 atoms, 200 k-points): 72 s on 4 vCPUs (AMD EPYC)."]}}